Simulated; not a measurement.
{"formula": "AgAuSn6", "space_group": "R-3", "property": "orbital make-up of the electronic states", "method": {"name": "r²SCAN, with Löwdin's projections of the states", "program": "our DFT code", "known_error": "In our tests on 61 crystals, our DFT code and VASP agreed within 0.05 eV on a centre and 1 point on a share nine times in ten, but another choice of orbitals often changes a share by 10 to 60% of itself, and typically moves a centre by 0.1 eV, or by 0.3 for an early metal's d and 0.7 for a metal's p."}, "notes": ["Our DFT code projects the states on free atoms' orbitals, made orthogonal by Löwdin's method, and our own script averages over energy, so counts and shares are approximate.", "A shell's centre is the mean energy of the middle 80% of its filled states, over all its element's atoms, and its marks are the means around their 10% and 90% points. Its count includes its share of the bonds, so a formally empty shell has one too.", "Energies are from the Fermi level, and states are counted down to −12 eV, or −17 for Sn 5s and Sn 5p. A shell may have gaps between its marks, so its centre is a mean and needn't be a level. Weight in a distant band can pull a mark far out, and the centre too.", "Densities of states are of both spins, and are converged to about 5%, except beside narrow peaks and in dips. Those at the Fermi level are averaged over about 0.1 eV, so beside a steep edge they take in its tail.", "The rest of the states lies in shells that aren't named, such as most elements' outer s, or in no orbital, as between the atoms. Most metals' empty p shells aren't projected on, so their neighbours' counts and shares take in part of that weight.", "These states are calculated without spin–orbit coupling, which would split Au 5d and Sn 5p.", "The remaining notes are on the crystal's structure and ground state.", "r²SCAN puts grey tin, the reference for Sn, about 0.1 eV per atom too far below white tin, the metal (against the real difference in Mehl et al., arXiv:2010.07168). So a metal's formation energy can be about 0.1 eV too high for each Sn atom, as our fit to measured intermetallics also finds, with a wide scatter. That changes its energy above the hull only where elemental Sn is a competing phase."], "structure": {"cell": {"a": 6.838, "c": 15.097}, "sites": [["Ag", "3a", 0, 0, 0], ["Au", "3b", 0, 0, 0.5], ["Sn", "18f", 0.0037, 0.2721, 0.2499]], "relaxed_in": "r²SCAN", "starting_structure": "a calculated one from the Alexandria database"}, "values": {"filled_shells": {"Ag 4d": {"electrons_per_atom": 9.7, "centre_eV": -5.33, "lower_mark_eV": -6.2, "upper_mark_eV": -4.5}, "Au 5d": {"electrons_per_atom": 9.6, "centre_eV": -5.09, "lower_mark_eV": -6.4, "upper_mark_eV": -4.0}, "Sn 5s": {"electrons_per_atom": 1.6, "centre_eV": -6.82, "lower_mark_eV": -9.8, "upper_mark_eV": -2.1}, "Sn 5p": {"electrons_per_atom": 2.4, "centre_eV": -3.15, "lower_mark_eV": -8.0, "upper_mark_eV": -0.5}}, "states_at_the_fermi_level_per_eV_per_atom": 0.44, "mean_states_per_eV_per_atom_in_ranges_from_the_fermi_level": {"−1.5 to 0 eV": 0.46, "−0.3 to 0 eV": 0.46, "0 to 0.3 eV": 0.43, "0 to 1.5 eV": 0.45}, "shares_at_the_fermi_level_percent": {"Sn 5p": 74, "Sn 5s": 15, "Au 5d": 2, "Ag 4d": 1, "the rest": 7}, "states_at_the_fermi_level_per_eV_per_atom_of_its_element": {"Ag 4d": 0.049, "Au 5d": 0.079, "Sn 5s": 0.088, "Sn 5p": 0.43}}, "ground_state": {"method": "r²SCAN", "program": "our DFT code", "energy_above_hull_meV_per_atom": 133, "magnetic_order": "none"}, "notes_on_the_results": {"notes": ["Within 1.5 eV of the Fermi level the density of states, per eV and atom and averaged over about 0.1 eV, is highest (0.52) at +0.65 eV. Within 1.5 eV of the Fermi level it is lowest (0.37) at +0.30 eV.", "The remaining notes are on the crystal's structure and ground state.", "The crystal's relaxation began in space group P-1 with 8 atoms in the primitive cell, and ended within 0.03 Å of the higher symmetry of space group R-3."]}, "run_times": {"this_property": ["Our DFT code, r²SCAN single point with density of states (8 atoms, 7×7×7 k-mesh, 12×12×12 k-mesh for the density of states): 72 s on 16 vCPUs (AMD EPYC)."]}}